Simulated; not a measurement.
{"step": "Al(C2H5)(MeCp)* → Al(C2H5)* + (MeCp)*", "abbreviations": {"MeCp": "methylcyclopentadienyl, C6H7"}, "face": "D0₂₃-ZrAl₃(110)", "about": "Part of a network of reactions for the thermal atomic layer deposition of ZrAl3 on itself. The slab was cut from the crystal at rev-vdW-DF2's lattice (a = 4.007, c = 17.296 Å), and is 8.6 Å thick, with its lowest 57% of atoms held and Al outermost. In rev-vdW-DF2 it had the lowest surface energy of 26 endings of 5 low-index faces that aren't polar, each in its smallest cell, at chemical potentials midway between those of the film's equilibria with its two neighbouring solids. In rev-vdW-DF2's tests of this slab with Cl, CO and an adatom, a finer k-mesh than the energies' moved an energy of adsorption by up to 0.03 eV (1.9%), a wider cell (where the site was the same) by 0.01 eV (0.7%), and more held layers by 0.05 eV (3.6%), where the percentages are of those energies' mean size. The film is taken to be this form of the crystal, though it may grow in another, or be amorphous.", "method": "Plane-wave PAW DFT in our DFT code. rev-vdW-DF2 made the structures and vibrations, from starts that learned potentials proposed, and r²SCAN+rVV10, optB88-vdW and RPBE are single points on those structures. optB88-vdW is close kin to rev-vdW-DF2, so their agreement shows little, and RPBE has no dispersion, so it binds large fragments too weakly. A star marks what is adsorbed. Each fragment is alone in its cell on a clean face, where a film that grows is crowded and rough. Energies are electronic, with no zero-point energy unless they say so. The slab is Al66Zr18, with its lowest 48 atoms held, in a cell of 1.47 nm² by 27.5 Å, with a dipole correction. Its k-mesh is 2×2 shifted for structures and 3×3 shifted for energies, which are extrapolated from a Gaussian smearing of 0.2 eV. Each energy had a search for lower electronic states. rev-vdW-DF2's also tested for a magnet, and the other methods have spin only where it found one. Wavenumbers are with the slab held still, so by the reduced mass the stretch of a bond to one of its atoms is too low, by up to about half where that atom is much the lighter. Reactants and products are each at their lowest found, and apart, from runs that aren't among those timed here. Atoms count as bonded within 1.22 times the sum of their covalent radii plus 0.1 Å, and hollows of different stacking aren't told apart.", "search": "The learned potential PET-MAD began 32 scans, and refined the lowest, which it also tried at 24 other places. Another learned potential climbed from 32 copies of the lowest tops. DFT tried 4 of the lowest paths, and a lower one may exist. Moves between sites and conformers are taken to be faster than the step. One calculator jumped between all these structures, which is the likely cause of any warning on its trajectory's energy.", "known_errors": ["Against 15 barriers of small molecules on Ru, Rh, Ir and NiAl, derived from measurements (three are those of functionals that match molecular beams, one of them RPBE), the mean absolute error was 0.41 eV (46% of the mean size) in rev-vdW-DF2, 0.50 (55%) in r²SCAN+rVV10, 0.35 (39%) in optB88-vdW and 0.16 (18%) in RPBE. On average rev-vdW-DF2 put the 7 from the gas 0.56 eV (77%) too low, the 5 splittings on the surface 0.29 eV (31%) too low and the 3 recombinations 0.28 eV (22%) too high. In rev-vdW-DF2, 29 differences between them of over 0.2 eV (0.87 on average) were 58% off, and 86% had the right sign. So rev-vdW-DF2 missed our pass mark (0.2 eV and 25%, with differences under 50% off and 85% right in sign). RPBE met it. Trends between faces are barely tested. No measured case had a halogen, a precursor or a large ligand, or was on Mo or a silicide.", "In all 26 whole reactions that were checked against tabulated enthalpies (of metal halides, carbonyls and RuO₄), all four methods put the way from the gaseous precursor to the film too far uphill, by a mean 1.6 to 1.9 eV a molecule (47% to 57% of the mean size). Their spread doesn't show this error, and how it's shared among the steps is unknown.", "A random 162 steps were searched again on PET-MAD alone, about three times as hard and from another seed. In rev-vdW-DF2 its top was over 0.1 eV lower (about 14% of a typical barrier) in 24, and that much higher in 11. Only 10 of the lower ones were converged saddles that lead to the products, and those were at most 0.5 eV lower.", "As a test of the program alone, VASP made r²SCAN+rVV10 single points on the same structures for 1099 steps of smaller fragments without spin. Its barriers differed from our DFT code's by a mean 0.004 eV (0.6% of their mean size), and by at most 0.03."], "outcome": "On the lowest proposed path DFT found no saddle, and its start relaxed straight to the products. The top is no stationary point: DFT relaxed it with its reacting coordinates held where PET-MAD's path was highest, and with springs on any other bond within the adsorbate that was about to part.", "top_above_the_reactants_eV": {"r²SCAN+rVV10": -0.09, "optB88-vdW": -0.05, "RPBE": -0.14}, "reaction_energy_eV": {"rev-vdW-DF2": -0.24, "r²SCAN+rVV10": -0.32, "optB88-vdW": -0.22, "RPBE": -0.49, "range": "0.27 eV, 85% of their mean size (0.10 eV without RPBE)", "signs": "agree"}, "rates": {"about": "By transition-state theory, at kT/h over the highest in free energy of the top and the two sides, with no tunnelling, diffusion or count of equivalent paths. Where two fragments meet, a constant is per site, and is to be multiplied by both coverages. The adsorbate's atoms vibrate harmonically on a rigid slab, with imaginary modes and those under 50 cm⁻¹ raised to that, which understates the entropy of what is loosely bound.", "°C": [200, 300, 400], "forward": "In every method its free energy only falls, so it's at the theory's ceiling of kT/h, about 1e13 per s.", "backward": {"rev-vdW-DF2_zero_point_change_to_the_top_eV": 0.0, "rev-vdW-DF2_prefactor_over_the_top_at_300_°C_per_s": "7.9e+11", "log10_rate_constant_per_s": {"rev-vdW-DF2": [9.6, 10.1, 10.5], "r²SCAN+rVV10": [8.7, 9.4, 9.9], "optB88-vdW": [9.8, 10.3, 10.6], "RPBE": [7.0, 7.9, 8.6], "range": [2.8, 2.4, 2.0], "range_without_RPBE": [1.1, 0.9, 0.7]}}}, "in_rev-vdW-DF2": {"apart": {"Al(C2H5)(MeCp)*": "Al to 2 Al and 1 Zr; C to 1 Al", "Al(C2H5)*": "Al to 5 Al", "(MeCp)*": "C to 1 Al (×2)"}, "along_the_path": {"top": {"eV_against_the_top_on_the_structures_mesh": 0.0, "parting_Al1–C18_Å": 2.78, "bonded": "Al to 4 Al and 1 Zr; C to 1 Al (×3)"}, "after": {"eV_against_the_top_on_the_structures_mesh": -0.11, "parting_Al1–C18_Å": 3.78, "bonded": "Al to 3 Al and 1 Zr; C to 1 Al (×2)"}}, "at_the_top": {"bonds_to_the_slab_Å": {"Al1–Zr(s)": [2.71], "Al1–Al(s)": [2.88, 2.96, 2.97, 3.08], "C14–Al(s)": [2.2], "C16–Al(s)": [2.38], "C18–Al(s)": [2.53]}, "own_bonds_Å": {"Al1–C2": 1.99, "C2–C5": 1.53, "C9–C13": 1.49, "C13–C14": 1.45, "C14–C16": 1.46, "C16–C18": 1.42, "C13–C20": 1.39, "C18–C20": 1.43}, "bader_charge_e": -0.82, "bader_charges_e": {"Al1": 0.72, "C2": -0.67, "C5": 0.04, "C9": 0.02, "C13": -0.02, "C14": -0.43, "C16": -0.28, "C18": -0.25, "C20": -0.08}, "work_function_eV": {"clean": 4.21, "with_it": 3.84}, "d_band_centre_of_the_bonded_atoms_when_clean_eV": 1.24, "largest_move_of_a_slab_atom_Å": 0.13, "wavenumbers_cm-1": "27 53 56 64 69 88 97 119 128 136 163 191 235 246 296 313 341 550 567 581 608 617 707 744 770 791 850 900 915 936 960 988 989 1015 1027 1054 1167 1182 1212 1216 1315 1355 1357 1361 1372 1387 1421 1432 1449 1459 1487 2886 2902 2925 2931 2962 2976 2997 3013 3055 3092 3108 3113", "structure_Å": "Al1 0.00 0.00 1.22; C2 -0.93 -0.09 2.98; H3 -1.94 -0.43 2.68; H4 -1.08 0.95 3.34; C5 -0.41 -0.99 4.11; H6 0.52 -0.60 4.54; H7 -1.14 -1.06 4.93; H8 -0.21 -2.01 3.75; C9 3.65 3.50 3.01; H10 3.93 4.06 2.10; H11 2.74 3.97 3.43; H12 4.47 3.64 3.74; C13 3.43 2.06 2.71; C14 4.43 1.15 2.21; H15 5.49 1.25 2.44; C16 3.80 -0.17 2.14; H17 4.35 -1.11 2.07; C18 2.45 -0.02 2.53; H19 1.82 -0.87 2.79; C20 2.24 1.36 2.87; H21 1.30 1.79 3.22; Zr(s) 0.22 0.06 -1.49; Al(s) 2.68 -0.50 0.06; Al(s) 0.74 -2.52 0.04; Al(s) -2.44 0.62 -0.35; Al(s) -0.36 2.66 -0.30; Al(s) 4.72 1.66 0.09"}}, "notes": ["In rev-vdW-DF2, r²SCAN+rVV10, optB88-vdW, RPBE the top lies below the reactants or the products, so the barrier is only the rise to the higher of those."], "run_times": ["a search for a fragment's poses with the learned potential PET-MAD (105 atoms): 1,549 s on 16 vCPUs (AMD EPYC).", "a search for a step's saddles with the learned potential PET-MAD (105 atoms): 1,527 s on 16 vCPUs (AMD EPYC).", "rev-vdW-DF2 search for a saddle and its ends in our DFT code, with the learned potential PET-MAD choosing the steps, 2 runs (105 atoms): 848 to 2,938 s each on 16 vCPUs (Intel Xeon).", "rev-vdW-DF2 relaxation of a slab in our DFT code (84 atoms): 34 s on 16 vCPUs (Intel Xeon).", "rev-vdW-DF2 single point on a slab in our DFT code, with a search for lower electronic states, 3 runs (84 to 105 atoms): 20 to 343 s each on 16 vCPUs (AMD EPYC, Intel Xeon).", "r²SCAN+rVV10 single point on a slab in our DFT code, with a search for lower electronic states, 2 runs (84 to 105 atoms): 112 to 186 s each on 16 vCPUs (AMD EPYC).", "optB88-vdW single point on a slab in our DFT code, with a search for lower electronic states, 2 runs (84 to 105 atoms): 52 to 71 s each on 16 vCPUs (AMD EPYC).", "RPBE single point on a slab in our DFT code, with a search for lower electronic states, 2 runs (84 to 105 atoms): 30 to 82 s each on 16 vCPUs (AMD EPYC, Intel Xeon).", "searches for saddles and their ends with a learned potential, and not DFT (105 atoms): 35 s on one shared H100.", "rev-vdW-DF2 force constants of an adsorbate by finite differences in our DFT code, 4 runs (105 atoms): 405 to 789 s each on 16 vCPUs (AMD EPYC, Intel Xeon)."]}